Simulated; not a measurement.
{"material": "amorphous SiO₂/largely crystalline HfO₂ with an oxide layer of 75% Ge and 25% Sc", "family": "dipole layers between amorphous silica and largely crystalline hafnia", "design": {"dopant": "Ge", "codopant": "Sc", "share": 25}, "added_cations_1e14_per_cm2": {"Ge": 5.44, "Sc": 1.81}, "method": "Learned potentials made this structure. NEP89 quenched the two films, and PET-MAD relaxed them, and then, with every mass set to 25 u, melted the middle of the stack at 5000 K, held it at 3200 K for 4.5 ps, cooled it to 1400 K in 9 ps and then to 100 K, and relaxed it. r²SCAN at 500 eV (PAW, Γ point, dipole correction) then relaxed it for up to 12 steps, towards 0.12 eV/Å. Atoms tagged 0 stayed where the potentials put them, and those tagged 2 moved as one body. The undoped stacks' and crystalline oxides' values were calculated beforehand in the DFT code, with the same PAW files. A threshold shift is the vacuum step of a blank, which is the same stack with a layer of HfO₂, less this stack's.", "check_against_measurements": "This method missed its check: for six elements, differences between mean shifts were 0.32 V off, where 0.25 was allowed and predicting no change gives 0.44. That supports a large change's direction, and not its size. The other quantities are unchecked. No measured shift was compared for Ge. Measured with Sc alone, in other stacks: −0.05 V for a whole film of its oxide, with fixed charge taken out (Adachi et al., ECS Transactions 11(4), 157, 2007).", "limits": "There is no silicon channel, gate metal or fixed charge, and the layer was put at the interface by hand. The potentials have no explicit long-range electrostatics. PET-MAD's energies favour large dipoles more than r²SCAN's do, so it probably exaggerates differences between layers. The slab's free faces can set its gap. The melt's height is fixed by an assumed volume for each oxide, which the added thickness mostly repeats.", "note": "This is one small glass. Its step scatters from glass to glass by 0.6 to 1.2 V, depending on the layer, so only the mean of many is a prediction. A state's shares are as the DFT code divides it among the atoms, and another division would give other shares.", "zero_of_the_shifts": "The blank only adds HfO₂ to HfO₂, which should shift nothing, yet its vacuum step lies 0.26 ± 0.05 V from that of the stack with no layer, for an unknown cause. So the zero of these shifts is unsure by about that much, and those from the blank were mostly more negative than the measured ones. This layer's mean shift is negative from the blank and positive from the stack with no layer, so the calculation doesn't show which way it moves a threshold.", "threshold_shift_of_all_cells_V": {"mean": -0.176, "standard_error": 0.079, "cells": 125, "mean_from_the_stack_with_no_layer": 0.093}, "r2SCAN": {"vacuum_step_hafnia_less_silica_eV": -1.754, "slab_gap_eV": 4.211, "highest_filled_state_shares": {"Si": 0.03, "O": 0.96, "Hf": 0.0, "Ge": 0.0, "Sc": 0.02}, "lowest_empty_state_shares": {"Si": 0.03, "O": 0.55, "Hf": 0.19, "Ge": 0.23, "Sc": 0.01}, "threshold_shift_V": -0.158, "largest_force_left_eV_per_angstrom": 0.104, "dopants": {"Ge": {"effective_coordination_number": 4.24, "oxygen_bond_angstrom": 1.777, "share_of_its_oxygens_on_Si": 0.5, "share_of_its_oxygens_on_Hf": 0.36}, "Sc": {"effective_coordination_number": 4.71, "oxygen_bond_angstrom": 2.023, "share_of_its_oxygens_on_Si": 0.4, "share_of_its_oxygens_on_Hf": 0.7}}, "Si_O_Si_bridges": 40, "oxygens_on_one_Si": 16, "O_O_bonds": 0}, "structure_from_the_learned_potentials": {"cell_angstrom": [10.5, 10.5, 29.0], "elements": "Si Si O O O O Si Si O Si Si Si O O Si O O O O O Si Si Si O Si Si O O Si Si O Si O O O O O Si Si O O O O O O O O O O O Si O Si O O O Si O O O Si O O O O O O O O Si Si O O O O O O O O Hf Hf O Hf Hf O O Hf O O Hf Hf O O O Hf O O O O O O O Hf O O Hf Hf Hf Hf O O Hf Hf O O O Hf Hf O O O O O O Hf O O Hf Hf O O O O Hf O O Hf O O O Hf O Hf O O Ge Sc O O Ge O Sc Ge O O O Ge O O O Ge O O O O Ge O", "tags": "01010001011101111101010101100000111011110001101110110101101000011001101012222211222222211221121212121111111222211221222111212212121221111122111111111111111111111111111", "positions_angstrom": [[0.085, 1.847, 6.267], [1.079, 8.184, 9.271], [5.733, 1.923, 8.929], [9.231, 10.271, 11.765], [9.48, 2.924, 5.636], [9.494, 8.159, 6.207], [8.336, 3.964, 6.262], [7.604, 10.281, 12.061], [6.788, 7.422, 5.977], [3.668, 3.264, 11.54], [6.926, 1.629, 9.988], [2.892, 0.477, 12.82], [6.843, 3.628, 5.688], [9.27, 3.849, 12.428], [3.218, 8.45, 11.065], [7.509, 8.584, 17.805], [7.05, 8.927, 12.759], [7.023, 2.744, 11.125], [8.656, 5.58, 6.158], [6.81, 0.069, 15.647], [0.212, 9.227, 6.558], [10.423, 10.464, 12.851], [4.4, 2.756, 8.534], [6.619, 4.365, 14.066], [8.275, 7.118, 6.639], [8.77, 6.924, 9.686], [1.727, 8.943, 10.546], [4.267, 8.167, 5.195], [3.259, 9.254, 5.946], [3.869, 7.798, 8.314], [1.657, 8.867, 5.834], [5.261, 3.991, 5.949], [4.456, 5.81, 14.066], [8.05, 7.789, 10.841], [8.608, 5.426, 10.265], [4.216, 2.88, 5.324], [3.03, 6.932, 11.628], [3.112, 5.607, 14.944], [7.447, 7.422, 12.294], [3.697, 3.236, 9.909], [1.594, 2.156, 5.718], [10.28, 0.24, 6.071], [2.362, 7.375, 8.742], [4.351, 8.27, 9.847], [7.436, 0.903, 13.264], [8.092, 7.309, 8.259], [8.357, 1.534, 9.231], [3.559, 9.602, 12.187], [4.957, 4.068, 12.107], [3.715, 9.208, 7.516], [5.542, 5.179, 13.105], [10.341, 7.224, 9.571], [5.203, 6.975, 5.874], [6.232, 6.365, 12.246], [8.313, 3.641, 7.843], [6.762, 0.181, 10.751], [8.403, 6.882, 14.979], [0.012, 2.103, 7.868], [0.365, 5.682, 11.535], [4.516, 6.73, 7.314], [3.172, 1.799, 5.995], [5.078, 5.465, 5.249], [3.427, 1.845, 7.606], [2.394, 4.103, 12.049], [10.121, 3.472, 9.942], [3.462, 0.288, 5.438], [4.916, 3.97, 7.561], [1.323, 0.577, 12.357], [3.646, 1.757, 12.15], [9.313, 2.744, 8.736], [9.752, 4.57, 11.087], [0.502, 9.185, 8.176], [10.126, 7.675, 18.178], [4.293, 4.254, 21.992], [1.817, 2.499, 23.75], [4.626, 6.004, 23.803], [9.875, 2.497, 23.804], [1.817, 6.002, 23.75], [0.204, 9.006, 13.565], [9.85, 5.698, 17.537], [3.183, 9.501, 22.276], [7.066, 9.503, 23.748], [5.771, 7.75, 23.378], [0.519, 4.246, 23.379], [4.293, 0.752, 21.993], [1.765, 7.752, 21.791], [0.518, 7.748, 23.378], [2.785, 5.846, 20.076], [5.238, 0.692, 18.325], [0.521, 0.747, 23.379], [8.434, 9.5, 22.276], [8.159, 2.43, 15.305], [3.466, 6.279, 16.352], [9.545, 0.748, 21.992], [4.396, 2.547, 18.357], [7.016, 7.748, 21.791], [0.394, 2.407, 20.096], [1.817, 9.499, 23.75], [8.265, 9.47, 20.124], [7.067, 6.003, 23.751], [2.645, 7.862, 18.396], [2.993, 9.789, 20.14], [6.952, 4.196, 19.685], [0.24, 3.732, 17.906], [5.714, 2.534, 19.888], [1.189, 7.587, 19.675], [1.488, 4.047, 19.694], [3.182, 6.003, 22.277], [5.768, 0.75, 23.379], [4.625, 9.5, 23.803], [7.063, 2.499, 23.748], [4.24, 9.363, 18.569], [9.401, 9.656, 18.354], [9.876, 5.998, 23.801], [1.766, 4.25, 21.793], [2.814, 4.024, 15.196], [8.432, 2.497, 22.278], [8.433, 5.998, 22.276], [4.623, 2.504, 23.805], [5.705, 9.492, 20.025], [2.961, 2.434, 20.016], [1.452, 9.529, 16.155], [9.543, 4.246, 21.993], [7.82, 6.046, 20.024], [3.183, 2.503, 22.276], [7.015, 0.75, 21.792], [8.179, 2.548, 20.184], [5.768, 4.252, 23.38], [7.064, 3.825, 16.079], [7.013, 4.252, 21.794], [4.852, 8.964, 16.676], [1.766, 0.753, 21.792], [9.544, 7.749, 21.989], [6.93, 7.887, 19.682], [8.097, 4.045, 17.942], [2.751, 4.006, 17.939], [6.746, 0.759, 19.698], [0.157, 0.738, 18.161], [4.294, 7.752, 21.99], [9.875, 9.498, 23.803], [1.559, 0.714, 19.652], [8.105, 0.802, 18.235], [3.803, 6.07, 18.268], [5.189, 7.389, 18.838], [8.304, 5.57, 15.957], [1.907, 5.768, 12.3], [9.457, 2.322, 18.61], [0.269, 5.709, 19.479], [7.072, 7.746, 15.25], [8.31, 0.687, 14.967], [9.868, 0.889, 14.068], [7.68, 2.948, 12.91], [1.593, 3.778, 16.477], [8.501, 6.771, 13.371], [5.437, 3.025, 16.692], [0.414, 9.453, 19.848], [6.526, 9.002, 16.341], [5.248, 4.681, 18.72], [0.797, 5.372, 16.291], [2.878, 0.776, 17.679], [2.157, 0.665, 16.023], [3.006, 0.529, 14.461], [1.182, 2.122, 15.979], [9.263, 9.947, 16.08], [9.832, 7.406, 15.585], [0.049, 8.982, 15.296], [1.91, 6.205, 13.993]]}, "structure_after_r2SCAN": {"cell_angstrom": [10.5, 10.5, 29.0], "elements": "Si Si O O O O Si Si O Si Si Si O O Si O O O O O Si Si Si O Si Si O O Si Si O Si O O O O O Si Si O O O O O O O O O O O Si O Si O O O Si O O O Si O O O O O O O O Si Si O O O O O O O O Hf Hf O Hf Hf O O Hf O O Hf Hf O O O Hf O O O O O O O Hf O O Hf Hf Hf Hf O O Hf Hf O O O Hf Hf O O O O O O Hf O O Hf Hf O O O O Hf O O Hf O O O Hf O Hf O O Ge Sc O O Ge O Sc Ge O O O Ge O O O Ge O O O O Ge O", "tags": "01010001011101111101010101100000111011110001101110110101101000011001101012222211222222211221121212121111111222211221222111212212121221111122111111111111111111111111111", "positions_angstrom": [[0.085, 1.847, 6.267], [1.074, 8.182, 9.268], [5.733, 1.923, 8.929], [9.173, 10.259, 11.709], [9.48, 2.924, 5.636], [9.494, 8.159, 6.207], [8.336, 3.964, 6.262], [7.55, 10.264, 12.013], [6.788, 7.422, 5.977], [3.629, 3.237, 11.511], [6.939, 1.617, 9.956], [2.832, 0.461, 12.796], [6.843, 3.628, 5.688], [9.299, 3.874, 12.452], [3.209, 8.444, 11.061], [7.32, 8.529, 17.725], [6.996, 8.918, 12.728], [7.086, 2.732, 11.092], [8.656, 5.58, 6.158], [6.662, 0.002, 15.536], [0.212, 9.227, 6.558], [10.357, 10.43, 12.805], [4.4, 2.756, 8.534], [6.576, 4.322, 13.996], [8.275, 7.118, 6.639], [8.757, 6.924, 9.684], [1.72, 8.935, 10.545], [4.267, 8.167, 5.195], [3.259, 9.254, 5.946], [3.869, 7.798, 8.314], [1.657, 8.867, 5.834], [5.261, 3.991, 5.949], [4.369, 5.692, 13.997], [7.98, 7.777, 10.81], [8.605, 5.427, 10.271], [4.216, 2.88, 5.324], [3.031, 6.925, 11.622], [3.031, 5.548, 14.891], [7.361, 7.408, 12.252], [3.651, 3.216, 9.886], [1.594, 2.156, 5.718], [10.28, 0.24, 6.071], [2.362, 7.375, 8.742], [4.348, 8.266, 9.85], [7.377, 0.888, 13.21], [8.092, 7.309, 8.259], [8.366, 1.51, 9.198], [3.527, 9.592, 12.192], [4.957, 4.012, 12.022], [3.715, 9.208, 7.516], [5.491, 5.127, 13.038], [10.323, 7.248, 9.592], [5.203, 6.975, 5.874], [6.14, 6.357, 12.209], [8.313, 3.641, 7.843], [6.72, 0.173, 10.705], [8.27, 6.834, 14.923], [0.012, 2.103, 7.868], [0.378, 5.679, 11.481], [4.516, 6.73, 7.314], [3.172, 1.799, 5.995], [5.078, 5.465, 5.249], [3.427, 1.845, 7.606], [2.387, 4.102, 12.049], [10.106, 3.458, 9.956], [3.462, 0.288, 5.438], [4.916, 3.97, 7.561], [1.262, 0.546, 12.335], [3.587, 1.738, 12.13], [9.313, 2.744, 8.736], [9.749, 4.571, 11.086], [0.502, 9.185, 8.176], [9.938, 7.625, 18.113], [4.059, 4.193, 21.912], [1.582, 2.437, 23.669], [4.391, 5.942, 23.723], [9.641, 2.435, 23.724], [1.582, 5.94, 23.67], [0.111, 8.953, 13.492], [9.682, 5.652, 17.464], [2.948, 9.439, 22.196], [6.831, 9.441, 23.668], [5.536, 7.688, 23.298], [0.285, 4.184, 23.299], [4.059, 0.69, 21.912], [1.531, 7.69, 21.711], [0.284, 7.686, 23.298], [2.568, 5.796, 20.014], [5.043, 0.642, 18.251], [0.287, 0.685, 23.299], [8.199, 9.438, 22.196], [8.069, 2.359, 15.309], [3.422, 6.211, 16.29], [9.311, 0.687, 21.911], [4.212, 2.493, 18.296], [6.781, 7.686, 21.711], [0.186, 2.352, 20.008], [1.582, 9.438, 23.669], [8.054, 9.411, 20.045], [6.833, 5.941, 23.671], [2.444, 7.791, 18.304], [2.778, 9.712, 20.053], [6.758, 4.134, 19.612], [0.053, 3.687, 17.82], [5.52, 2.469, 19.817], [0.996, 7.542, 19.593], [1.278, 3.992, 19.617], [2.948, 5.942, 22.196], [5.534, 0.688, 23.299], [4.39, 9.438, 23.723], [6.829, 2.438, 23.668], [4.051, 9.302, 18.478], [9.211, 9.594, 18.281], [9.642, 5.936, 23.721], [1.531, 4.189, 21.713], [2.676, 3.981, 15.149], [8.198, 2.436, 22.197], [8.199, 5.936, 22.196], [4.388, 2.442, 23.724], [5.501, 9.428, 19.934], [2.756, 2.384, 19.947], [1.307, 9.502, 16.073], [9.309, 4.184, 21.912], [7.61, 5.986, 19.964], [2.948, 2.441, 22.196], [6.781, 0.688, 21.712], [7.976, 2.482, 20.101], [5.534, 4.19, 23.3], [6.94, 3.766, 16.012], [6.779, 4.19, 21.713], [4.683, 8.921, 16.599], [1.531, 0.691, 21.711], [9.31, 7.687, 21.909], [6.73, 7.825, 19.598], [7.922, 4.012, 17.88], [2.564, 3.96, 17.874], [6.549, 0.694, 19.612], [-0.032, 0.678, 18.076], [4.06, 7.69, 21.91], [9.641, 9.436, 23.723], [1.357, 0.657, 19.57], [7.913, 0.743, 18.152], [3.615, 6.009, 18.218], [4.997, 7.332, 18.758], [8.169, 5.519, 15.893], [1.898, 5.765, 12.273], [9.262, 2.265, 18.512], [0.071, 5.657, 19.412], [6.919, 7.671, 15.183], [8.193, 0.622, 14.915], [9.782, 0.823, 14.039], [7.712, 2.93, 12.877], [1.43, 3.746, 16.4], [8.408, 6.733, 13.319], [5.314, 3.016, 16.672], [0.204, 9.402, 19.779], [6.355, 8.949, 16.246], [5.036, 4.63, 18.717], [0.664, 5.355, 16.251], [2.683, 0.745, 17.615], [1.993, 0.641, 15.951], [2.914, 0.525, 14.439], [1.014, 2.092, 15.905], [9.108, 9.87, 16.004], [9.695, 7.362, 15.53], [-0.084, 8.928, 15.216], [1.848, 6.203, 13.964]]}, "run_times": ["melt and quench of 2 cells with the learned potential PET-MAD, 64 runs (167 atoms): 2,068 to 11,118 s each on 4 vCPUs (AMD EPYC, Intel Xeon).", "r²SCAN relaxation, 128 runs (167 atoms): 99 to 1,210 s each on 16 vCPUs (AMD EPYC, Intel Xeon).", "HSE06 single point, 4 runs (167 atoms): 429 to 736 s each on 16 vCPUs (AMD EPYC)."]}